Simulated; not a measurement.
{"formula": "RbBa2P5O15", "space_group": "Pc", "property": "an insulator's quasiparticle gap, as photoemission measures it", "method": {"name": "G₀W₀, starting from the crystal as relaxed in r²SCAN", "program": "dft", "settings": {"start": "r²SCAN"}, "as_run": ["G₀W₀ from r²SCAN, by the DFT code, on the structure that r²SCAN relaxed in the DFT code, with the screening's full dependence on frequency and without spin–orbit coupling or phonons."], "by_quantity": ["band gap, least direct gap: G₀W₀ from r²SCAN"], "in_general": "One step of many-body perturbation theory corrects a starting functional's band edges for screened exchange and correlation. Excitons, phonons and spin–orbit coupling, which usually lower absorption edges, are left out. Started from r²SCAN it averaged 0.1 eV above 24 simple solids' measured gaps, and started from HSE06 0.3, scattering by 0.2. From r²SCAN, shallow filled d levels left gaps too narrow, by 1.4 eV in CuCl and 0.5 in ZnO, probably partly because our basis is incomplete. The DFT code calculates the quasiparticle levels. Our own scripts extrapolate them in plane waves and k-points, interpolate the corrections onto the crystal's denser bands, and for heavy atoms may estimate spin–orbit coupling from its effect in r²SCAN.", "caveats": ["Leaving out phonons usually makes such a gap too wide, but G₀W₀ itself can fall short here, and the two errors then partly cancel: against measured gaps with the phonons' narrowing removed, G₀W₀ from r²SCAN was 0.3 eV too narrow in MgO and 0.9 in LiF."]}, "notes": ["G₀W₀ from r²SCAN, by the DFT code, on the structure that r²SCAN relaxed in the DFT code, with the screening's full dependence on frequency and without spin–orbit coupling or phonons."], "structure": {"cell": {"a": 8.716, "b": 7.334, "c": 13.935, "beta": 128.48}, "sites": [["Rb", "2a", 0, 0.1412, 0.0004], ["Ba", "2a", 0.1829, 0.3402, 0.3788], ["Ba", "2a", 0.5922, 0.3707, 0.2904], ["P", "2a", 0.0921, 0.3933, 0.6082], ["P", "2a", 0.3924, 0.158, 0.985], ["P", "2a", 0.4161, 0.152, 0.7836], ["P", "2a", 0.7601, 0.3456, 0.6195], ["P", "2a", 0.8058, 0.0494, 0.1866], ["O", "2a", 0.1987, 0.455, 0.1986], ["O", "2a", 0.2353, 0.2242, 0.646], ["O", "2a", 0.2953, 0.013, 0.4789], ["O", "2a", 0.3289, 0.2117, 0.8533], ["O", "2a", 0.361, 0.3239, 0.0338], ["O", "2a", 0.4242, 0.049, 0.2773], ["O", "2a", 0.5777, 0.3591, 0.4899], ["O", "2a", 0.5896, 0.2674, 0.8291], ["O", "2a", 0.621, 0.1231, 0.0555], ["O", "2a", 0.7587, 0.1634, 0.6816], ["O", "2a", 0.8112, 0.1244, 0.2882], ["O", "2a", 0.8167, 0.4961, 0.7075], ["O", "2a", 0.9364, 0.2987, 0.616], ["O", "2a", 0.979, 0.0825, 0.1922], ["O", "2a", 0.9947, 0.435, 0.4769]], "relaxed_in": "r²SCAN", "starting_structure": "a measured one from the Crystallography Open Database"}, "values": {"band_gap_by_G₀W₀_from_r²SCAN_in_eV": 8.8, "least_direct_gap_by_G₀W₀_from_r²SCAN_in_eV": 8.81, "excess_of_the_least_direct_gap_over_the_band_gap_by_G₀W₀_from_r²SCAN_in_eV": 0.01}, "notes_on_the_results": {"notes": ["Band gap by G₀W₀: 8.80 eV, indirect, from the zone-boundary point k = (0.5, 0.5, 0) to Γ. The least direct gap is 8.81 eV, at Γ. Other k-points, in another valley or along a flat band, lie so near an edge in energy that whether the gap is direct is too close to tell. Taken at face value, the valence band is about as high at the zone-boundary point k = (0, 0.5, 0) as at the zone-boundary point k = (0.5, 0.5, 0). Here k is in the reciprocal axes of the conventional cell.", "In r²SCAN, G₀W₀'s two edge states lie 6.00 eV apart. With bare exact exchange in place of r²SCAN's exchange and correlation they would lie 15.6 eV apart, so screening takes back 6.8 eV. The quasiparticles' weights Z are 0.81 at the top and 0.88 at the bottom.", "Convergence: 8 k-points, with the screening and the empty bands cut off at 100 eV, give an unconverged 8.16 eV. Extrapolating the mesh, from 4 and 8 points, changes that by +0.01 eV. Extrapolating the basis, by runs with harder PAW files and cutoffs of up to 260 eV on a coarser mesh, and by a remainder that is fitted to higher cutoffs in small cells, changes it by +0.62 eV. The numerical error is about ±0.10 eV, mostly from the basis.", "Leaving out phonons usually makes such a gap too wide, but G₀W₀ itself can fall short here, and the two errors then partly cancel: against measured gaps with the phonons' narrowing removed, G₀W₀ from r²SCAN was 0.3 eV too narrow in MgO and 0.9 in LiF. Spin–orbit coupling changes r²SCAN's gap by under 0.02 eV."], "on_the_method": {"caveats": ["The numerical error is about ±0.10 eV, mostly from the basis."], "uncertainty_of_the_calculation": {"band gap": "0.1 eV"}}}, "run_times": {"this_calculation": ["G₀W₀@r²SCAN quasiparticle energies with their ground state, 2 runs (46 atoms): 41 s (2 k-points, 1,848 bands, 105 eV screening cutoff) and 2.4 min (4 k-points, 1,727 bands, 100 eV screening cutoff) on 16 vCPUs.", "G₀W₀@r²SCAN quasiparticle energies with their ground state, 3 runs (46 atoms): from 52 s (8 k-points, 1,727 bands, 100 eV screening cutoff) to 2.9 min (2 k-points, 6,782 bands, 260 eV screening cutoff) on 60 vCPUs (AMD EPYC), summing to 4.7 min.", "G₀W₀@r²SCAN quasiparticle energies with their ground state (46 atoms, 2 k-points, 1,727 bands, 100 eV screening cutoff): 2.6 min on 4 vCPUs (Intel Xeon).", "r²SCAN single point with band energies (46 atoms, 18 k-points, bands at 1 k-point): 11 s on 16 vCPUs (AMD EPYC).", "r²SCAN+SOC single point with band energies (46 atoms, 18 k-points, with a search for the band edges over many further k-points): 59 s on 16 vCPUs (AMD EPYC).", "Together these used 6.0 vCPU-hours."]}}